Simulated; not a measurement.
{"formula": "Ta2Co2InSb", "space_group": "I-42d", "property": "Mössbauer parameters", "of": {"nucleus": "121Sb"}, "method": {"name": "r²SCAN", "program": "dft", "known_error": "In our tests its isomer shifts missed 16 measured ones by 0.5 mm/s on average, and its quadrupole couplings missed 83 measured ones of various elements, three of them Sb's, by 10% in the median."}, "notes": ["The parameters are for atoms at rest. Velocities are for the γ ray of 37.13 keV. The coupling is eQVzz, for the ground level's tabulated quadrupole moment Q of −543 mb (Stone, IAEA, INDC(NDS)-0833, 2021).", "The isomer shift is against InSb, from the density at the nucleus by a straight line that is fitted to the measured shifts of 16 sites. In our tests that line put InSb itself at +0.47 mm/s, and not at zero. How well it ranks similar crystals hasn't been tested.", "Spin–orbit coupling is left out, which can move the gradients at and beside Ta, In and Sb. In our tests it moved some heavy elements' by next to nothing, and Bi's in Bi₂Se₃ by over half.", "The remaining notes are on the crystal's structure and ground state.", "r²SCAN puts the magnetic metals Cr, Fe and Co too low in energy beside many of their compounds, so one that has been made can seem unstable, most of all where that element is among its competing phases.", "In an intermetallic compound, boride, carbide or silicide of a transition metal, the gap in r²SCAN can be too wide as well as too narrow."], "structure": {"cell": {"a": 5.913, "c": 11.835}, "sites": [["Ta", "8c", 0, 0, 0.2469], ["Co", "8d", 0.2622, 0.25, 0.125], ["In", "4a", 0, 0, 0], ["Sb", "4b", 0, 0, 0.5]], "relaxed_in": "r²SCAN", "starting_structure": "a calculated one from the Open Quantum Materials Database"}, "values": {"sites": {"Sb": {"isomer_shift_mm_per_s": 3.41, "quadrupole_coupling_mm_per_s": -0.65, "Vzz_1e21_V_per_m2": 1.49, "asymmetry": 0, "Vzz_axis": "along c"}}}, "ground_state": {"method": "r²SCAN", "program": "dft", "energy_above_hull_meV_per_atom": 17, "magnetic_order": "none"}, "notes_on_the_results": {"notes": ["By Löwdin's projections, Sb's valence shell holds 1.46 s and 3.63 p electrons, of which the p orbital along the axis of Vzz holds 1.21 electrons, and the two across it 1.21 each on average. These counts move charge from anions to cations, so they compare only between sites with like neighbours, and to about 0.03 electron. In our tests an imbalance of under 0.2 electron followed the gradient poorly. In a few test crystals an s electron was worth about −19 mm/s of shift, and a p electron +1."]}, "run_times": {"this_property": ["r²SCAN single point with electric field gradients (12 atoms, 200 k-points): 20 s on 4 vCPUs (AMD EPYC).", "r²SCAN single point (12 atoms, 200 k-points): 33 s on 4 vCPUs (AMD EPYC).", "Together these used 3.5 vCPU-minutes."]}}